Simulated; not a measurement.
{"formula": "InAlO3", "space_group": "P6_3/mmc", "property": "dielectric response", "method": {"name": "r²SCAN perturbation theory, at 0 K", "program": "dft", "known_error": "In our tests against measurements, in r²SCAN, electronic permittivities of main-group and closed-shell compounds were typically 4% too high (65 crystals), and static ones under 20 were 4% off (85, mostly measured at room temperature)."}, "notes": ["The indices and the reflectance, at normal incidence, hold well below the gap and above the vibrations, and the polarisability is by Clausius and Mossotti's relation. A single permittivity is a mean over directions, and the single index and the reflectance follow from the mean electronic permittivity. The principal indices are listed lowest first, and the birefringence is their spread.", "Tensors have x along a and y in the plane of a and b, and a Born tensor is that of the atom at its site's listed position, with a row for each direction of the field. An element's sites are numbered in the structure's order.", "The listed frequencies are harmonic, at Γ and transverse, with each degenerate set given once. Stability away from Γ wasn't calculated.", "The remaining notes are on the crystal's structure and ground state.", "The gap in r²SCAN is typically 20 to 30% too narrow, by our tests."], "structure": {"cell": {"a": 3.251, "c": 11.871}, "sites": [["In", "2a", 0, 0, 0], ["Al", "2c", "1/3", "2/3", 0.25], ["O", "2b", 0, 0, 0.25], ["O", "4f", "1/3", "2/3", 0.0917]], "relaxed_in": "r²SCAN", "starting_structure": "a calculated one from the Materials Project"}, "values": {"static_permittivity": 9.87, "electronic_permittivity": 3.63, "ionic_permittivity": 6.25, "refractive_index": 1.9, "principal_refractive_indices": [1.861, 1.925, 1.925], "birefringence": 0.064, "reflectance_below_the_gap": 0.097, "electronic_polarisability_Å3_per_formula_unit": 6.06, "static_permittivity_tensor": [[8.95, 0, 0], [0, 8.95, 0], [0, 0, 11.7]], "electronic_permittivity_tensor": [[3.71, 0, 0], [0, 3.71, 0], [0, 0, 3.46]], "born_charges_e": [{"site": "In", "mean": 3.22, "tensor": [[3.42, 0, 0], [0, 3.42, 0], [0, 0, 2.84]]}, {"site": "Al", "mean": 2.96, "tensor": [[2.68, 0, 0], [0, 2.68, 0], [0, 0, 3.52]]}, {"site": "O1", "mean": -2.03, "tensor": [[-2.11, 0, 0], [0, -2.11, 0], [0, 0, -1.88]]}, {"site": "O2", "mean": -2.08, "tensor": [[-2.0, 0, 0], [0, -2.0, 0], [0, 0, -2.24]]}], "infrared_active_frequencies_cm-1": [193, 251, 418, 500, 570, 611], "permittivity_that_each_adds": [0.19, 1.56, 2.59, 1.03, 0.71, 0.16], "other_optical_frequencies_cm-1": [96, 164, 166, 255, 397, 407, 411, 569, 580, 675, 679, 783], "highest_polar_longitudinal_frequency_cm-1": 780}, "ground_state": {"method": "r²SCAN", "program": "dft", "energy_above_hull_meV_per_atom": 32, "magnetic_order": "none"}, "notes_on_the_results": {"notes": ["Of the 6.25 that the ions add to the mean permittivity, 2.59 comes from the vibration at 418 cm⁻¹ (kinetic energy 81% O), 1.56 from that at 251 cm⁻¹ (59% O and 33% In) and 1.03 from that at 500 cm⁻¹ (78% Al and 19% O). The lowest vibration that adds 0.1 or more is at 193 cm⁻¹ (48% Al, 30% In and 22% O), and adds 0.19. The polar vibrations' mean frequency, weighted by what each adds and taken over inverse squares, is 348 cm⁻¹.", "The lowest optical vibration's kinetic energy is 88% In and 12% O, and the highest one's 61% O and 39% Al.", "The structure's symmetry forbids piezoelectricity.", "The remaining notes are on the crystal's structure and ground state.", "An estimate puts this formula's other structure higher. It rests on a stored DFT result in the DFT code's r²SCAN+rVV10, shifted by a fit to the scale of the DFT code's r²SCAN. Only the shift depends on a structure that a learned potential relaxed."]}, "run_times": {"this_property": ["r²SCAN DFPT Γ-point phonons, permittivity and Born charges with their ground state (10 atoms, 98 k-points, further k-points of its own for the field's response): 20 s on 4 vCPUs (AMD EPYC 9R45)."]}}